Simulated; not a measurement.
{"formula": "Tl2Ba4O6(CO3)", "space_group": "Cm", "property": "relaxed structure and formation energy", "method": {"name": "r²SCAN", "program": "dft", "known_error": "On oxides and halides in our tests, it missed measured formation enthalpies by 0.07 eV per atom and volumes by 1% on average. Its competing phases and elements may have used any of our builds. Put on one zero, their energies agreed within 0.13 meV per atom in nine of ten, but about one magnetic run in fifty ended in another state."}, "notes": ["A learned potential took the relaxation's first steps, and DFT finished it. No distortion of lower symmetry was looked for, except any that an order of spins or orbitals brings, so the crystal may be unstable against one.", "The values with spin–orbit coupling rest on a further run, with no atom moved. All the others leave it out.", "The hull is built from a list of measured and predicted phases of these elements, in the same method. Most of those were relaxed by a learned potential and then loosely by DFT, which in a few left the potential's cell as it was.", "Without spin–orbit coupling, which lowers free atoms of Tl, Pb, Bi and Po, the cohesive energy is too high.", "A label such as Ba1 counts that element's sites, in the structure's order.", "Our list of phases has no other structure of this formula, so none was compared.", "The gap in r²SCAN is typically 20 to 30% too narrow, by our tests."], "caution": "Some of these results are doubtful; see the notes after them.", "values": {"formation_energy_eV_per_atom": -2.119, "energy_above_hull_meV_per_atom": 0, "cohesive_energy_eV_per_atom": 4.96, "band_gap_eV": 1.9, "gap_is_direct": false, "least_direct_gap_eV": 2.43, "density_g_per_cm3": 6.64, "volume_Å3_per_atom": 17.42, "magnetic_order": "none", "formation_energy_with_spin_orbit_eV_per_atom": -2.111, "band_gap_with_spin_orbit_eV": 1.9, "least_direct_gap_with_spin_orbit_eV": 2.44, "dimensions_of_bonding": 3, "is_polar": true, "nearest_neighbours_Å": {"C–O": 1.29, "Tl–O": 2.08, "Ba–O": 2.67}, "neighbours": {"Tl": "4 O at 2.08 to 2.36 Å [TlO₄, with angles of 94, 95, 106 and 165°]", "Ba1 and Ba2": "8 O at 2.67 to 3.21 Å", "C": "3 O at 1.29 Å", "O1": "1 C at 1.29 Å and 4 Ba (2 at 2.79 and 2 at 3.21 Å)", "O2 and O3": "1 C at 1.29 Å and 4 Ba at 2.81 to 3.13 Å", "O4 and O5": "1 Tl at 2.08 to 2.10 Å and 4 Ba at 2.71 to 2.82 Å", "O6": "2 Tl at 2.34 and 2.36 Å (106° apart) and 2 Ba at 2.67 and 2.68 Å"}, "shortest_distances_of_other_pairs_Å": {"Ba–C": 3.27, "Tl–Ba": 3.65, "Ba–Ba": 3.76, "Tl–Tl": 3.76}, "lowest_mixture_of_other_formulas": [{"formula": "Tl2Ba2O5", "space_group": "Pnma", "share_of_atoms": 0.562, "formation_energy_eV_per_atom": -1.769, "structure_is_from": "the Materials Project"}, {"formula": "BaCO3", "space_group": "Pnma", "share_of_atoms": 0.312, "formation_energy_eV_per_atom": -2.45, "structure_is_from": "the Materials Project"}, {"formula": "BaO", "space_group": "Fm-3m", "share_of_atoms": 0.125, "formation_energy_eV_per_atom": -2.759, "structure_is_from": "the Materials Project"}], "energy_above_that_mixture_meV_per_atom": -13}, "structure": {"cell": {"a": 7.526, "b": 19.303, "c": 5.365, "beta": 134.35}, "sites": [["Tl", "4b", 0, 0.2482, 0], ["Ba", "4b", 0.0263, 0.1122, 0.5547], ["Ba", "4b", 0.0289, 0.3879, 0.5618], ["C", "2a", 0.5743, 0, 0.0665], ["O", "2a", 0.3421, 0, 0.7799], ["O", "2a", 0.6472, 0, 0.3669], ["O", "2a", 0.7393, 0, 0.0528], ["O", "4b", 0.0348, 0.1404, 0.069], ["O", "4b", 0.0364, 0.3548, 0.075], ["O", "4b", 0.0682, 0.2503, 0.6332]], "relaxed_in": "r²SCAN", "before_relaxation": {"source": "a guess, made by putting other elements into another crystal's structure, and relaxing or resizing it with learned potentials", "space_group": "Cm", "cell": {"a": 7.574, "b": 19.33, "c": 5.365, "beta": 134.66}, "sites": [["Tl", "4b", 0, 0.2481, 0], ["Ba", "4b", 0.0262, 0.1121, 0.556], ["Ba", "4b", 0.0312, 0.3878, 0.563], ["C", "2a", 0.5771, 0, 0.1063], ["O", "2a", 0.3381, 0, 0.867], ["O", "2a", 0.6982, 0, 0.4347], ["O", "2a", 0.701, 0, 0.0228], ["O", "4b", 0.0375, 0.1399, 0.0727], ["O", "4b", 0.0383, 0.3546, 0.0779], ["O", "4b", 0.071, 0.2503, 0.6396]]}}, "notes_on_the_results": {"notes": ["The crystal's relaxation moved far from the starting structure.", "Through its 4 O, Tl shares edges with 4 Ba, and corners with 2 Tl (Tl–O–Tl 106°) and 4 Ba. Through its 8 O, each Ba shares faces with 4 Ba, edges with 2 Tl, 1 Ba and 1 C, and corners with 2 Tl, 8 Ba and 1 C. Through its 3 O, C shares edges with 4 Ba, and corners with 4 Ba.", "The formation energy is relative to hcp Tl, bcc Ba, graphite and O₂ molecules.", "No moments survive from a start with parallel spins.", "The band gap is indirect, from the zone-boundary point k = (1, 0, −0.5) to Γ. The least direct gap lies at Γ. Here k is in the reciprocal axes of the conventional cell."]}, "run_times": {"relaxation_and_ground_state": ["The learned potential PET-MAD, first guess at the structure, which DFT may not use (16 atoms): 10 s on 4 vCPUs (Intel Xeon).", "r²SCAN single point, 2 runs (16 atoms): 24 s (24 k-points) and 40 s (36 k-points, spin-polarised) on 4 vCPUs (Intel Xeon).", "r²SCAN single point (16 atoms, 147 k-points): 16 s on 16 vCPUs (Intel Xeon).", "r²SCAN relaxation (16 atoms, 36 k-points, 7 steps): 9 s on 16 vCPUs (AMD EPYC).", "r²SCAN single point with band energies (16 atoms, 36 k-points, bands at 103 k-points): 25 s on 16 vCPUs (Intel Xeon).", "r²SCAN single point with band energies (16 atoms, 36 k-points, bands at 19 k-points): 29 s on 4 vCPUs (Intel Xeon).", "r²SCAN+SOC single point with band energies (16 atoms, 24 k-points, bands at 12 k-points): 20 s on 16 vCPUs (Intel Xeon).", "Together these used 26 vCPU-minutes."]}}